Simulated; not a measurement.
{"formula": "V5C2", "space_group": "C2/c", "property": "Bader charges", "method": {"name": "r²SCAN, with Bader's analysis of the density", "program": "our DFT code", "known_error": "In our tests on over 100 crystals, our DFT code's and VASP's mean charges of an element differed by 0.01 e in the median, and by about 0.3 e at most, in perchlorates, where our DFT code's match a calculation with all the electrons."}, "notes": ["Sites are numbered by element in the order of the structure's list, and are given only where an element's atoms differ by 0.05 e or more.", "A Bader charge is not an oxidation state: in a salt it's usually smaller, and in an alloy it also counts how the atoms share the space.", "Our own script averages the atoms' charges, and gives any maximum of the density on a bond between two like atoms of a non-metal or metalloid to those atoms.", "Electrons between the atoms, as in an electride, count as an atom's unless the density has a maximum there."], "values": {"mean_charges_e": {"V": 0.76, "C": -1.9}, "charges_of_unlike_sites_e": {"V1": 0.97, "V2": 0.75, "V3": 0.66}, "mean_basin_volumes_Å3": {"V": 10.4, "C": 10.9}}, "structure": {"cell": {"a": 11.271, "b": 4.96, "c": 5.338, "beta": 97.32}, "sites": [["V", "4e", 0, 0.0835, 0.25], ["V", "8f", 0.0913, 0.416, 0.9213], ["V", "8f", 0.2162, 0.1081, 0.2942], ["C", "8f", 0.1053, 0.2102, 0.5849]], "relaxed_in": "r²SCAN", "starting_structure": "a calculated one from the Alexandria database"}, "ground_state": {"method": "r²SCAN", "program": "our DFT code", "energy_above_hull_meV_per_atom": 42, "magnetic_order": "none"}, "run_times": {"this_property": ["Our DFT code, r²SCAN single point with Bader charges (14 atoms, 640 k-points): 22 s on 16 vCPUs (AMD EPYC)."]}}